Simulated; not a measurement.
{"formula": "TlScSe2", "space_group": "P6_3/mmc", "property": "effective masses", "method": {"name": "r²SCAN+rVV10 without spin–orbit coupling or phonons, as the bare bands' conductivity masses, averaged over each edge's carriers at 300 K", "program": "The DFT code and BoltzTraP2 26.3.1", "known_error": "Without spin–orbit coupling, masses in compounds of Tl, Pb, Bi, Po or At can be far off, and in our tests on two lead chalcogenides were about four times the measured ones or more."}, "notes": ["A carrier's mass is the harmonic mean over directions.", "The distance to the next band is the least at one k-point, among the states within 0.1 eV of the edge.", "Spin–orbit coupling on its heavy atoms can change the masses markedly.", "The remaining notes are on the crystal's structure and ground state.", "Without spin–orbit coupling, a narrow gap in r²SCAN+rVV10 of a compound of Sb, Te, Hg or Tl can be too wide as well as too narrow.", "With spin–orbit coupling a gap in r²SCAN+rVV10 is usually too narrow, so it needn't be nearer the real one than the gap without."], "values": {"electron_mass_mₑ": 1.0, "electron_masses_by_direction_mₑ": {"in the ab plane": 0.8, "along c": 2.5}, "electron_density_of_states_mass_mₑ": 3.4, "effective_density_of_conduction_states_at_300_K_per_cm3": 1.6e+20, "conduction_bottom_at": "K", "distance_to_the_next_conduction_band_eV": 0.0, "hole_mass_mₑ": 0.28, "hole_masses_by_direction_mₑ": {"in the ab plane": 0.54, "along c": 0.14}, "hole_density_of_states_mass_mₑ": 0.34, "effective_density_of_valence_states_at_300_K_per_cm3": 4.9e+18, "valence_top_at": "Γ", "distance_to_the_next_valence_band_eV": 0.83}, "structure": {"cell": {"a": 3.918, "c": 15.387}, "sites": [["Tl", "2c", "1/3", "2/3", 0.25], ["Sc", "2a", 0, 0, 0], ["Se", "4f", "1/3", "2/3", 0.598]], "relaxed_in": "r²SCAN+rVV10", "starting_structure": "a calculated one from the Alexandria database"}, "ground_state": {"method": "r²SCAN+rVV10", "program": "dft", "energy_above_hull_meV_per_atom": 0, "magnetic_order": "none"}, "run_times": {"this_property": ["r²SCAN+rVV10 single point with band energies (8 atoms, 128 k-points, bands at 32 k-points): 15 s on 4 vCPUs (Intel Xeon).", "r²SCAN+rVV10 single point with band energies, 5 runs (8 atoms, 128 k-points): from 3 s (bands at 105 k-points) to 12 s (bands at 164 k-points) on 16 vCPUs, summing to 36 s.", "BoltzTraP2, band interpolation and Boltzmann transport (8 atoms, 5 bands, 501 irreducible k-points): 26 s on 4 vCPUs (AMD EPYC).", "Together these used 12 vCPU-minutes."]}}